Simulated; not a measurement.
{"formula": "La2AuGa", "space_group": "P4/mmm", "property": "orbital make-up of the electronic states", "method": {"name": "r²SCAN, with Löwdin's projections of the states", "program": "our DFT code", "known_error": "In our tests on 61 crystals, our DFT code and VASP agreed within 0.05 eV on a centre and 1 point on a share nine times in ten, but another choice of orbitals often changes a share by 10 to 60% of itself, and typically moves a centre by 0.1 eV, or by 0.3 for an early metal's d and 0.7 for a metal's p."}, "notes": ["Our DFT code projects the states on free atoms' orbitals, made orthogonal by Löwdin's method, and our own script averages over energy, so counts and shares are approximate.", "A shell's centre is the mean energy of the middle 80% of its filled states, over all its element's atoms, and its marks are the means around their 10% and 90% points. Its count includes its share of the bonds, so a formally empty shell has one too.", "Energies are from the Fermi level, and states are counted down to −12 eV, or −17 for La 5d, Ga 4s and Ga 4p. A shell may have gaps between its marks, so its centre is a mean and needn't be a level. Weight in a distant band can pull a mark far out, and the centre too.", "Densities of states are of both spins, and are converged to about 5%, except beside narrow peaks and in dips. Those at the Fermi level are averaged over about 0.1 eV, so beside a steep edge they take in its tail.", "The rest of the states lies in shells that aren't named, such as most elements' outer s, or in no orbital, as between the atoms. Most metals' empty p shells aren't projected on, so their neighbours' counts and shares take in part of that weight.", "The d shell of La is wide enough to take in part of the neighbours' states, so its weight in the filled states and at the Fermi level can be too high.", "The f shell of La is empty in the free atom, so its count is mixed in from other states, and its weight in the filled states and at the Fermi level depends much on the projection.", "These states are calculated without spin–orbit coupling, which would split Au 5d."], "structure": {"cell": {"a": 3.725, "c": 7.744}, "sites": [["La", "2g", 0, 0, 0.2501], ["Au", "1c", 0.5, 0.5, 0], ["Ga", "1d", 0.5, 0.5, 0.5]], "relaxed_in": "r²SCAN", "starting_structure": "a calculated one from the Alexandria database"}, "values": {"filled_shells": {"La 5d": {"electrons_per_atom": 2.2, "centre_eV": -2.21, "lower_mark_eV": -5.6, "upper_mark_eV": -0.3}, "La 4f": {"electrons_per_atom": 0.2, "centre_eV": -1.55, "lower_mark_eV": -4.9, "upper_mark_eV": -0.2}, "Au 5d": {"electrons_per_atom": 9.6, "centre_eV": -4.84, "lower_mark_eV": -5.2, "upper_mark_eV": -4.3}, "Ga 4s": {"electrons_per_atom": 1.2, "centre_eV": -5.89, "lower_mark_eV": -6.7, "upper_mark_eV": -3.9}, "Ga 4p": {"electrons_per_atom": 2.0, "centre_eV": -1.38, "lower_mark_eV": -3.4, "upper_mark_eV": -0.4}}, "states_at_the_fermi_level_per_eV_per_atom": 0.79, "mean_states_per_eV_per_atom_in_ranges_from_the_fermi_level": {"−1.5 to 0 eV": 0.69, "−0.3 to 0 eV": 0.63, "0 to 0.3 eV": 0.92, "0 to 1.5 eV": 1.24}, "shares_at_the_fermi_level_percent": {"La 5d": 61, "Ga 4p": 17, "La 4f": 7, "Au 5d": 3, "Ga 4s": 1, "the rest": 10}, "states_at_the_fermi_level_per_eV_per_atom_of_its_element": {"La 5d": 0.97, "La 4f": 0.11, "Au 5d": 0.11, "Ga 4s": 0.039, "Ga 4p": 0.53}}, "ground_state": {"method": "r²SCAN", "program": "our DFT code", "energy_above_hull_meV_per_atom": 66, "magnetic_order": "none"}, "notes_on_the_results": {"notes": ["Within 1.5 eV of the Fermi level the density of states, per eV and atom and averaged over about 0.1 eV, is highest (1.99) at +1.20 eV. Within 1.5 eV of the Fermi level it is lowest (0.43) at −1.25 eV."]}, "run_times": {"this_property": ["Our DFT code, r²SCAN single point with density of states (4 atoms, 500 k-points, 2,916-point k-mesh for the density of states): 40 s on 4 vCPUs (Intel Xeon)."]}}